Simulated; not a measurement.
{"formula": "Na3PdIn3O8", "space_group": "R-3m", "property": "refractive index and optical absorption", "method": {"name": "r²SCAN by independent particles, moved to HSE06's gap, without excitons, local fields, phonons or spin–orbit coupling", "program": "dft", "known_error": "In our tests on 54 crystals with direct gaps over 1.2 eV, it missed the refractive index measured below the gap by 3% on average, while Abbe numbers were about a quarter too high, and absorption near the edge was often only half the measured."}, "notes": ["If this gap lies between the filled and the empty d levels of Pd, excitations within that shell can absorb light far below it.", "The onsets share the error of HSE06's gap. We have no test on such crystals, and in our tests on nine compounds of Pd, Pt or Ir without moments, none an oxide, fluoride or chloride, HSE06 missed the measured gap by 0.3 eV on average, either way.", "Coordinates of k are in the reciprocal axes of the conventional cell.", "The remaining notes are on the crystal's structure and ground state.", "The gap of an oxide of Zn, Cd, In or tetravalent Sn in r²SCAN is often half the real one."], "structure": {"cell": {"a": 6.4, "c": 16.287}, "sites": [["Na", "9d", 0.5, 0, 0.5], ["Pd", "3a", 0, 0, 0], ["In", "9e", 0.5, 0, 0], ["O", "6c", 0, 0, 0.2624], ["O", "18h", 0.1547, 0.8453, 0.0668]], "relaxed_in": "r²SCAN", "starting_structure": "a calculated one from the Alexandria database"}, "values": {"refractive_index_at_long_wavelengths": 2.0, "electronic_permittivity": 3.98, "refractive_index_at_589_nm": 2.06, "refractive_index_at_589_nm_by_polarisation": {"across c": 2.13, "along c": 1.94}, "birefringence_at_long_wavelengths": 0.164, "birefringence_at_589_nm": 0.188, "abbe_number": 19, "onset_of_direct_absorption_at_1_per_μm_eV": 3.92, "onset_above_band_gap_eV": 0.62, "onset_of_direct_absorption_at_10_per_μm_eV": 4.45, "direct_absorption_at_589_nm_per_μm": 0, "efficiency_of_an_ideal_solar_cell_0.5_μm_thick_by_direct_absorption_percent": 0.1}, "ground_state": {"method": "r²SCAN", "program": "dft", "energy_above_hull_meV_per_atom": 0, "magnetic_order": "none"}, "notes_on_the_results": {"notes": ["Every transition is moved up by 1.26 eV, which makes the least direct gap 3.75 eV, as in HSE06. The band gap in HSE06 is 3.30 eV, and without phonons nothing is absorbed between the two.", "The transition across r²SCAN's least direct gap, at a point near k = (0.07, 0.4, 0.94), is forbidden or nearly so: its Kane energy 2|p|²/m is under 0.01 eV. The first transition at that point whose mean Kane energy is 1 eV or more lies 1.28 eV higher.", "Some polarisation reaches 1 per μm at 3.85 eV, and at 3.99 eV all of them do, a spread of 0.14 eV. By axis, it is first reached at 3.99 eV across c and 3.85 eV along c. In between, the strongest absorption falls back to 1.9 per μm, at 3.98 eV.", "Up to 11 eV, the mean ε₂, smoothed by 0.1 eV, has peaks of 6.1 at 5.2 eV, 5.7 at 5.7 eV, 5.1 at 6.3 eV and 2.8 at 10.6 eV."]}, "run_times": {"this_property": ["HSE06 single point with band energies (15 atoms, 4×4×4 k-mesh, bands at 1 k-point): 15 s on 16 vCPUs (AMD EPYC).", "r²SCAN single point with independent-particle optics (15 atoms, 108 k-points, 114 bands, k·p interpolation between the k-points): 49 s on 4 vCPUs (AMD EPYC).", "r²SCAN single point with independent-particle optics (15 atoms, 108 k-points, 1 k-point for the optics, 27 empty bands): 14 s on 4 vCPUs (AMD EPYC).", "Together these used 8.2 vCPU-minutes."]}}